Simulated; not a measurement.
{"formula": "Ba2OsN4", "space_group": "P2_1/m", "property": "relaxed structure and formation energy", "method": {"name": "r²SCAN", "program": "dft", "known_error": "On compounds other than oxides and halides in our tests, it missed measured formation enthalpies by 0.06 eV per atom and volumes by 1.6% on average. Its competing phases and elements may have used any of our builds. Put on one zero, their energies agreed within 0.13 meV per atom in nine of ten, but about one magnetic run in fifty ended in another state."}, "notes": ["The values with spin–orbit coupling rest on a further run, with no atom moved. All the others leave it out.", "The hull is built from a list of measured and predicted phases of these elements, in the same method. Most of those were relaxed by a learned potential and then loosely by DFT, which in a few left the potential's cell as it was.", "In our tests the cohesive energies of 22 transition metals missed by 0.4 eV per atom on average, and a compound carries its elements' errors in proportion.", "A label such as Ba1 counts that element's sites, in the structure's order.", "The formation energy is relative to bcc Ba, hcp Os and N₂ molecules.", "The gap in r²SCAN is typically 20 to 30% too narrow, by our tests."], "structure": {"cell": {"a": 6.182, "b": 5.975, "c": 7.963, "beta": 108.39}, "sites": [["Ba", "2e", 0.2055, 0.25, 0.0197], ["Ba", "2e", 0.2918, 0.25, 0.557], ["Os", "2e", 0.7755, 0.25, 0.2169], ["N", "2e", 0.5647, 0.25, 0.3274], ["N", "2e", 0.6412, 0.25, 0.9829], ["N", "4f", 0.0458, 0.5107, 0.7222]], "relaxed_in": "r²SCAN", "before_relaxation": {"source": "a calculated one from the Alexandria database", "space_group": "P2_1/m", "cell": {"a": 6.323, "b": 5.985, "c": 8.111, "beta": 105.6}, "sites": [["Ba", "2e", 0.2187, 0.25, 0.0224], ["Ba", "2e", 0.2668, 0.25, 0.5384], ["Os", "2e", 0.7709, 0.25, 0.2172], ["N", "2e", 0.5611, 0.25, 0.3308], ["N", "2e", 0.6451, 0.25, 0.9898], ["N", "4f", 0.0541, 0.5085, 0.727]]}}, "values": {"formation_energy_eV_per_atom": -0.653, "energy_above_hull_meV_per_atom": 28, "cohesive_energy_eV_per_atom": 5.13, "band_gap_eV": 2.44, "gap_is_direct": false, "least_direct_gap_eV": 2.51, "density_g_per_cm3": 6.2, "volume_Å3_per_atom": 19.94, "magnetic_order": "none", "formation_energy_with_spin_orbit_eV_per_atom": -0.651, "band_gap_with_spin_orbit_eV": 2.44, "least_direct_gap_with_spin_orbit_eV": 2.51, "dimensions_of_bonding": 3, "is_polar": false, "nearest_neighbours_Å": {"Os–N": 1.78, "Ba–N": 2.74}, "neighbours": {"Ba1": "9 N (4 at 2.74 to 2.80 and 5 at 3.14 to 3.41 Å) and 1 Os at 3.38 Å", "Ba2": "8 N at 2.78 to 3.40 Å", "Os": "4 N (3 at 1.78 and 1 at 1.79 Å) [OsN₄ tetrahedron]", "N1": "1 Os at 1.79 Å and 4 Ba (1 at 2.74, 1 at 2.85 and 2 at 3.17 Å)", "N2": "1 Os at 1.78 Å and 5 Ba (1 at 2.80 and 4 at 3.14 to 3.41 Å)", "N3": "1 Os at 1.78 Å and 4 Ba (3 at 2.75 to 2.90 and 1 at 3.27 Å)"}, "shortest_distances_of_other_pairs_Å": {"Ba–Ba": 3.87}, "lowest_mixture_of_other_formulas": [{"formula": "BaN2", "space_group": "C2/c", "share_of_atoms": 0.857, "formation_energy_eV_per_atom": -0.68, "structure_is_from": "the Materials Project"}, {"formula": "Os", "share_of_atoms": 0.143}], "energy_above_that_mixture_meV_per_atom": -70}, "notes_on_the_results": {"notes": ["DFT reaches this structure both by itself and after a learned potential has taken the relaxation's first steps. No distortion of lower symmetry was looked for, except any that an order of spins or orbitals brings, so the crystal may be unstable against one.", "Through its 9 N, Ba1 shares faces with 4 Ba and 1 Os, edges with 4 Ba and 3 Os, and corners with 9 Ba. Through its 8 N, Ba2 shares faces with 2 Ba, edges with 6 Ba and 3 Os, and corners with 7 Ba and 2 Os. Through its 4 N, Os shares a face with 1 Ba, edges with 6 Ba, and corners with 2 Ba.", "The crystal lies 28 meV per atom above another structure of this formula, one from our own calculations in space group C2/m. That structure has a formation energy of −0.680 eV per atom and 18.5 Å³ per atom, and is listed with 14 atoms in its primitive cell. On its own mesh of k-points, that structure's gap is 2.1 eV in r²SCAN.", "No moments survive from a start with parallel spins.", "The band gap is indirect, from a point near k = (0.4, 0, −0.6) to Γ. The least direct gap lies at Γ. Here k is in the reciprocal axes of the conventional cell."]}, "run_times": {"relaxation_and_ground_state": ["The learned potential PET-MAD, first guess at the structure, which DFT may not use (14 atoms): 17 s on 4 vCPUs (AMD EPYC).", "r²SCAN single point, 3 runs (14 atoms): from 9 s (24 k-points) to 10 s (36 k-points, spin-polarised) on 4 vCPUs, summing to 29 s.", "r²SCAN single point (14 atoms, 150 k-points): 12 s on 16 vCPUs (Intel Xeon).", "r²SCAN relaxation (14 atoms, 36 k-points, 9 steps): 10 s on 16 vCPUs (Intel Xeon).", "r²SCAN relaxation (14 atoms, 24 k-points, 6 steps): 24 s on 4 vCPUs (Intel Xeon).", "r²SCAN single point with band energies (14 atoms, 36 k-points, bands at 100 k-points): 21 s on 16 vCPUs (AMD EPYC).", "r²SCAN single point with band energies (14 atoms, 36 k-points, bands at 11 k-points): 11 s on 4 vCPUs (Intel Xeon).", "r²SCAN+SOC single point with band energies (14 atoms, 24 k-points, bands at 15 k-points): 11 s on 16 vCPUs (Intel Xeon).", "Together these used 20 vCPU-minutes."]}}